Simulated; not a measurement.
{"formula": "NaAgBiCl5", "space_group": "C2/c", "property": "orbital make-up of the electronic states", "method": {"name": "r²SCAN+rVV10, with Löwdin's projections of the states", "program": "our DFT code", "known_error": "In our tests on 61 crystals, our DFT code and VASP agreed within 0.05 eV on a centre and 1 point on a share nine times in ten, but another choice of orbitals often changes a share by 10 to 60% of itself, and typically moves a centre by 0.1 eV, or by 0.3 for an early metal's d and 0.7 for a metal's p."}, "notes": ["Our DFT code projects the states on free atoms' orbitals, made orthogonal by Löwdin's method, and our own script averages over energy, so counts and shares are approximate.", "A shell's centre is the mean energy of the middle 80% of its filled states, over all its element's atoms, and its marks are the means around their 10% and 90% points. Its count includes its share of the bonds, so a formally empty shell has one too.", "Energies are from the valence-band top, and states are counted down to −12 eV, or −17 for Bi 6s, Bi 6p and Cl 3p. A shell may have gaps between its marks, so its centre is a mean and needn't be a level. Weight in a distant band can pull a mark far out, and the centre too.", "The shares of the highest filled and the lowest empty state are means over any states that are degenerate with them. Those within 0.3 eV can differ, since a flatter band nearby can outweigh that state.", "The rest of the states lies in shells that aren't named, such as most elements' outer s, or in no orbital, as between the atoms. Most metals' empty p shells aren't projected on, so their neighbours' counts and shares take in part of that weight.", "These states are calculated without spin–orbit coupling, which would split Bi 6p.", "The remaining notes are on the crystal's structure and ground state.", "r²SCAN+rVV10 puts Cu's and Ag's filled d levels too high, so such a compound's gap is typically 1 to 2 eV too narrow, and can close.", "With spin–orbit coupling a gap in r²SCAN+rVV10 is usually too narrow, so it needn't be nearer the real one than the gap without."], "values": {"filled_shells": {"Ag 4d": {"electrons_per_atom": 9.9, "centre_eV": -1.48, "lower_mark_eV": -3.1, "upper_mark_eV": -0.3}, "Bi 6s": {"electrons_per_atom": 2.0, "centre_eV": -9.31, "lower_mark_eV": -13.3, "upper_mark_eV": -1.9}, "Bi 6p": {"electrons_per_atom": 1.8, "centre_eV": null, "lower_mark_eV": null, "upper_mark_eV": -2.5}, "Cl 3p": {"electrons_per_atom": 5.5, "centre_eV": -2.27, "lower_mark_eV": -3.8, "upper_mark_eV": -0.7}}, "shares_within_0.3_eV_of_the_valence_band_top_percent": {"Cl 3p": 50, "Ag 4d": 45, "Bi 6s": 3, "Bi 6p": 1, "the rest": 2}, "shares_within_0.3_eV_of_the_conduction_band_bottom_percent": {"Bi 6p": 63, "Cl 3p": 20, "the rest": 17}, "shares_of_the_highest_filled_state_percent": {"Cl 3p": 53, "Ag 4d": 41, "Bi 6s": 5, "the rest": 1}, "shares_of_the_lowest_empty_state_percent": {"Bi 6p": 69, "Cl 3p": 17, "the rest": 15}}, "structure": {"cell": {"a": 7.423, "b": 12.862, "c": 9.554, "beta": 105.52}, "sites": [["Na", "4e", 0, 0.4445, 0.25], ["Ag", "4e", 0, 0.7129, 0.25], ["Bi", "4a", 0, 0, 0], ["Cl", "4e", 0, 0.1015, 0.25], ["Cl", "8f", 0.1595, 0.4069, 0.9674], ["Cl", "8f", 0.193, 0.1656, 0.6356]], "relaxed_in": "r²SCAN+rVV10", "starting_structure": "a calculated one from the Alexandria database"}, "ground_state": {"method": "r²SCAN+rVV10", "program": "our DFT code", "energy_above_hull_meV_per_atom": 54, "magnetic_order": "none"}, "notes_on_the_results": {"notes": ["Part of Bi 6p lies far down, among the s bands, which pull its lower mark down to −14.6 eV, and can pull its centre too, which comes out at −5.11 eV, so neither is given as a value."]}, "run_times": {"this_property": ["Our DFT code, r²SCAN+rVV10 single point with density of states (16 atoms, 48 k-points, 486-point k-mesh for the density of states): 46 s on 16 vCPUs (Intel Xeon)."]}}